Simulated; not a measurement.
{"formula": "NdCu9Sn4", "space_group": "I4/mcm", "property": "Mössbauer parameters", "of": {"nucleus": "119Sn"}, "method": {"name": "r²SCAN", "program": "our DFT code", "known_error": "In our tests its isomer shifts missed 27 measured ones by 0.12 mm/s on average, and its splittings were typically a quarter off, and too large for tin(II)."}, "notes": ["The parameters are for atoms at rest. Velocities are for the γ ray of 23.87 keV. The splitting has the sign of eQVzz, for the excited level's tabulated quadrupole moment Q of −132 mb (Stone, IAEA, INDC(NDS)-0833, 2021).", "The isomer shift is against CaSnO₃ or SnO₂, from the density at the nucleus by a straight line that is fitted to the measured shifts of 27 sites. How well it ranks similar crystals hasn't been tested. Any hyperfine field from the 4f moments of Nd is left out.", "Spin–orbit coupling is left out, which can move the gradients at and beside Sn. In our tests it moved some heavy elements' by next to nothing, and Bi's in Bi₂Se₃ by over half.", "The remaining notes are on the crystal's structure and ground state.", "Nd is calculated as trivalent, with its 4f electrons held in the core, so their moment and levels are left out. Its PAW file is pslibrary's, regenerated with an added f projector that was set by agreement with VASP.", "The ground state's values with spin–orbit coupling are our DFT code's without it, plus the changes that VASP finds in r²SCAN, since our DFT code can't add it with our PAW files that hold 4f electrons in the core."], "structure": {"cell": {"a": 8.564, "c": 12.318}, "sites": [["Nd", "4a", 0, 0, 0.25], ["Cu", "4d", 0, 0.5, 0], ["Cu", "16k", 0.0549, 0.2006, 0], ["Cu", "16l", 0.1082, 0.6082, 0.3265], ["Sn", "16l", 0.1854, 0.6854, 0.1269]], "relaxed_in": "r²SCAN", "starting_structure": "a calculated one from the Materials Project"}, "values": {"sites": {"Sn": {"isomer_shift_mm_per_s": 1.56, "quadrupole_splitting_mm_per_s": -0.97, "Vzz_1e21_V_per_m2": 11.2, "asymmetry": 0.47, "Vzz_axis": "at 64° to its shortest bond (to Cu)"}}}, "ground_state": {"method": "r²SCAN", "program": "our DFT code", "energy_above_hull_meV_per_atom": 0, "magnetic_order_without_4f_moments": "none"}, "notes_on_the_results": {"notes": ["By Löwdin's projections, Sn's valence shell holds 1.46 s and 3.35 p electrons, of which the p orbital along the axis of Vzz holds 0.97 electrons, and the two across it 1.19 each on average. These counts move charge from anions to cations, so they compare only between sites with like neighbours, and to about 0.03 electron. In our tests such counts followed large changes of a gradient, but not always those of about 10%. In a few test crystals an s electron was worth about +3.6 mm/s of shift, and a p electron −0.4."]}, "run_times": {"this_property": ["Our DFT code, r²SCAN single point with electric field gradients, 2 runs (28 atoms): 23 s (5×5×5 k-mesh) and 39 s (6×6×6 k-mesh) on 16 vCPUs (Intel Xeon).", "Our DFT code, r²SCAN single point (28 atoms, 200 k-points): 53 s on 16 vCPUs (Intel Xeon).", "Together these used 31 vCPU-minutes."]}}